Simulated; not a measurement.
{"material": "amorphous Si₇₂Y₂₈ oxynitride with 10% N", "family": "silicate glasses and oxynitrides", "design": {"base": "Si", "second": "Y", "second_percent": 28, "third": null, "third_percent": 0, "fourth": null, "fourth_percent": 0, "nitrogen": 10}, "nominal_atomic_percent": {"N": 6.39, "O": 57.53, "Si": 25.98, "Y": 10.1}, "method": "One cell of this glass, which learned potentials quenched from the melt and DFT then relaxed. One cell's values scatter about the glass's. Springs kept the hot anions from pairing. So fast a quench leaves more disorder than a real glass has, and the composition may really crystallise or unmix. VASP then calculated the cells in r²SCAN+rVV10 at one k-point, without spin. A cell counts as relaxed if no force is over 0.15 eV/Å. A learned potential proposes how the ions follow a strain or a field, and directions in which it slides are pinned. That can leave one cell's modulus a fifth too high. The moduli are Voigt's averages, an upper bound. Neighbours are counted within 1.32 times the cation's usual distance to its three nearest anions, and their means are over the cations. The mean bond length averages each kind of bond's median. The formation energy is from the elements' crystals and molecules, whose runs had their own cutoff and k-meshes, with no correction. The electrons' responses are plain r²SCAN's. The spectrum is of independent electrons on a finer mesh, with the empty bands raised by HSE06's shift. Tauc's line is fitted where α is 30,000 to 200,000 per cm, and no gap is given where it ends well below the cells' lowest transitions. The index is at 633 nm, from ε∞ in a finite field, with that spectrum's dispersion.", "check_against_measurements": {"summary": "Against measurements on dense films and bulk glasses of oxides and oxynitrides, this method's mean error, and its root-mean-square error in a change, were: density 1% low and 5% (45 cases); Young's modulus 18% low and 21% (29 cases); index 1% high and 3% (34 cases); dielectric constant κ 3% low and 37% (76 cases); Tauc gap 13% low and 23% (31 cases, and 1 with no value). Over amorphous materials of all sorts, they were 1% high and 2% for 50 bond lengths, and 1% high and 13% for 53 coordination numbers. No formation energy or thermal conductivity was compared.", "properties": {"density": {"bar": "met", "least_change_taken_as_resolved": "12%"}, "Young's modulus": {"bar": "missed, with an error in a change of 21% (23% among films), against a bar of 11% and 64% for predicting no change", "least_change_taken_as_resolved": "26%"}, "refractive index": {"bar": "missed, with an error in a change of 4.1% among films, against a bar of 3.5% and 19% for predicting no change", "least_change_taken_as_resolved": "7%"}, "dielectric constant κ": {"bar": "missed, with an error in a change of 37% (45% among films), against a bar of 15% and 90% for predicting no change", "least_change_taken_as_resolved": "57%"}, "Tauc gap": {"bar": "missed, with an error in a change of 23%, against a bar of 9% and 39% for predicting no change", "least_change_taken_as_resolved": "26%"}, "mean bond length": {"bar": "missed, with an error in a change of 2.7% among films, against a bar of 2% and 22% for predicting no change", "least_change_taken_as_resolved": "4%"}, "mean coordination number": {"bar": "missed, with an error in a change of 13% (15% among films), against a bar of 10% and 69% for predicting no change", "least_change_taken_as_resolved": "17%"}}}, "atoms_in_the_cell": {"N": 6, "O": 58, "Si": 26, "Y": 10}, "density_g_per_cm3": 3.329, "youngs_modulus_gpa": 89.135, "mean_coordination": 4.778, "mean_bond_length_angstrom": 1.92, "formation_energy_ev_per_atom": -3.019, "static_dielectric_constant": 8.538, "refractive_index": 1.699, "tauc_gap_ev": 5.897, "bulk_modulus_gpa": 67.807, "shear_modulus_gpa": 34.793, "electronic_dielectric_constant": 2.836, "hse06_gap_between_levels_at_gamma_ev": 5.203, "failures": [], "structure_from_the_learned_potential": {"cubic_cell_side_angstrom": 11.018, "positions_angstrom": {"N": [[6.482, 10.377, 0.012], [7.992, 3.963, 8.827], [5.301, 4.42, 8.351], [8.702, 9.717, 9.063], [4.984, 4.906, 4.332], [1.699, 7.804, 0.809]], "O": [[0.651, 3.606, 8.571], [5.388, 2.337, 5.337], [6.755, 8.571, 6.629], [9.707, 3.011, 6.414], [7.227, 6.184, 7.506], [10.037, 5.872, 6.379], [3.306, 4.616, 6.394], [4.124, 6.583, 1.608], [10.401, 6.469, 1.057], [0.706, 7.617, 5.096], [6.663, 6.251, 0.371], [10.354, 8.467, 7.128], [1.451, 1.159, 9.267], [1.174, 6.559, 7.562], [5.461, 10.614, 5.524], [8.184, 6.575, 2.36], [2.939, 7.493, 9.383], [0.029, 10.833, 2.763], [6.388, 8.355, 1.881], [8.068, 10.012, 4.91], [2.658, 8.408, 3.123], [10.288, 5.487, 3.556], [1.617, 10.87, 0.392], [3.018, 8.844, 5.612], [10.183, 8.214, 2.912], [7.055, 4.114, 6.18], [3.139, 0.592, 5.443], [2.943, 5.044, 8.973], [7.16, 0.069, 7.259], [0.946, 1.741, 6.736], [9.5, 1.875, 2.352], [7.191, 3.774, 3.673], [4.864, 6.786, 6.415], [5.383, 10.634, 2.55], [5.565, 7.638, 8.872], [10.89, 1.891, 0.206], [9.588, 7.02, 9.114], [3.811, 2.804, 2.58], [3.144, 2.602, 7.953], [2.46, 2.462, 0.314], [0.886, 10.277, 5.577], [4.411, 0.059, 9.409], [0.932, 2.463, 3.295], [1.62, 5.129, 1.556], [8.776, 1.372, 8.991], [4.077, 9.086, 0.837], [8.249, 2.494, 0.157], [6.318, 1.778, 9.485], [10.175, 1.151, 4.71], [2.83, 6.324, 4.635], [0.24, 9.085, 9.664], [0.839, 5.89, 10.08], [8.46, 8.476, 0.385], [9.78, 0.258, 6.981], [4.864, 1.447, 0.608], [9.14, 10.949, 0.477], [4.701, 4.096, 0.514], [2.822, 10.404, 7.607]], "Si": [[1.94, 6.331, 8.967], [4.115, 5.723, 5.487], [6.848, 4.616, 7.78], [5.527, 0.659, 10.381], [6.883, 10.025, 5.947], [2.375, 10.31, 6.055], [9.413, 1.552, 0.775], [1.479, 2.341, 8.14], [0.036, 7.113, 6.519], [10.807, 1.355, 3.215], [0.96, 6.29, 0.662], [8.099, 9.914, 10.669], [10.423, 1.59, 6.262], [7.463, 7.407, 1.141], [3.939, 2.735, 0.942], [9.989, 8.519, 8.797], [2.283, 7.864, 4.598], [3.76, 4.14, 7.881], [7.789, 2.516, 9.593], [9.834, 6.663, 2.577], [3.163, 7.89, 1.624], [8.592, 0.078, 8.057], [6.084, 3.719, 4.886], [1.36, 1.353, 10.882], [5.57, 9.647, 1.353], [6.079, 7.347, 7.403]], "Y": [[10.15, 9.7, 4.637], [10.006, 4.996, 8.536], [4.626, 0.791, 7.238], [0.035, 9.348, 1.059], [2.545, 9.658, 9.673], [9.039, 4.407, 4.957], [4.796, 6.092, 10.113], [5.771, 5.093, 2.192], [4.542, 0.928, 3.893], [2.164, 4.185, 3.29]]}}, "structure_relaxed_by_dft": {"cubic_cell_side_angstrom": 10.949, "positions_angstrom": {"N": [[6.44, 10.308, 0.063], [7.92, 3.996, 8.858], [5.301, 4.401, 8.19], [8.61, 9.636, 8.994], [5.172, 5.006, 4.437], [1.69, 7.75, 0.751]], "O": [[0.73, 3.54, 8.693], [5.288, 2.372, 5.378], [6.725, 8.522, 6.466], [9.714, 3.085, 6.725], [7.186, 6.118, 7.249], [10.013, 5.74, 6.216], [3.252, 4.573, 6.298], [4.071, 6.498, 1.671], [10.337, 6.352, 0.989], [0.691, 7.575, 5.02], [6.621, 6.185, 0.432], [10.238, 8.375, 7.01], [1.5, 1.08, 9.306], [1.226, 6.529, 7.406], [5.38, 10.587, 5.438], [8.191, 6.429, 2.393], [2.975, 7.514, 9.245], [10.787, 10.719, 2.917], [6.415, 8.294, 1.955], [8.016, 10.084, 4.82], [2.598, 8.396, 3.064], [10.401, 5.247, 3.445], [1.538, 10.797, 0.527], [2.911, 8.869, 5.554], [10.163, 8.024, 2.918], [7.19, 3.905, 6.166], [3.071, 0.666, 5.373], [2.967, 5.054, 8.868], [7.06, 0.073, 7.202], [0.972, 1.711, 6.797], [9.415, 1.888, 2.363], [7.158, 3.599, 3.651], [4.71, 6.838, 6.465], [5.282, 10.541, 2.587], [5.712, 7.591, 8.823], [10.775, 1.919, 0.201], [9.492, 6.909, 8.958], [3.871, 3.039, 2.547], [3.167, 2.575, 7.947], [2.422, 2.462, 0.38], [0.773, 10.361, 5.502], [4.357, 0.029, 9.373], [1.033, 2.302, 3.117], [1.633, 5.05, 1.366], [8.658, 1.363, 8.967], [4.094, 8.973, 0.828], [8.116, 2.465, 0.208], [6.216, 1.771, 9.433], [10.08, 1.69, 4.742], [2.848, 6.308, 4.559], [0.198, 9.0, 9.572], [0.832, 5.926, 9.888], [8.443, 8.396, 0.42], [9.662, 0.289, 6.91], [4.799, 1.44, 0.661], [9.093, 10.869, 0.486], [4.706, 4.081, 0.36], [2.73, 10.401, 7.542]], "Si": [[1.98, 6.349, 8.822], [4.109, 5.723, 5.473], [6.865, 4.574, 7.684], [5.461, 0.64, 10.355], [6.809, 10.006, 5.839], [2.273, 10.339, 5.99], [9.313, 1.551, 0.79], [1.532, 2.285, 8.201], [0.022, 7.01, 6.423], [10.701, 1.352, 3.248], [0.959, 6.248, 0.538], [8.043, 9.827, 10.618], [10.369, 1.66, 6.361], [7.457, 7.314, 1.203], [3.92, 2.789, 0.909], [9.882, 8.424, 8.704], [2.266, 7.838, 4.537], [3.754, 4.118, 7.782], [7.679, 2.529, 9.568], [9.843, 6.472, 2.541], [3.137, 7.82, 1.599], [8.488, 0.081, 8.012], [6.11, 3.685, 4.917], [1.321, 1.348, 10.914], [5.554, 9.556, 1.405], [6.072, 7.313, 7.299]], "Y": [[10.032, 9.462, 4.671], [9.979, 4.85, 8.409], [4.6, 0.8, 7.192], [10.938, 9.258, 1.112], [2.471, 9.647, 9.612], [9.103, 4.047, 4.85], [4.83, 6.067, 10.013], [5.674, 4.986, 2.212], [4.476, 1.02, 3.839], [1.937, 4.215, 3.189]]}}, "run_times": ["melt and quench on the learned potential PET-MAD-S 1.6 (with VASP's single points, to correct its pressure), 6 runs (97 to 102 atoms): 4,590 to 4,998 s each on 4 vCPUs (AMD EPYC).", "r²SCAN+rVV10 relaxation in VASP, 6 runs (97 to 102 atoms): 293 to 845 s each on 16 vCPUs (AMD EPYC).", "r²SCAN response to a field in VASP, 4 runs (97 to 102 atoms): 978 to 2,554 s each on 16 vCPUs (AMD EPYC, Intel Xeon).", "r²SCAN+rVV10 force constants in VASP, 4 runs (97 to 102 atoms): 621 to 812 s each on 16 vCPUs (AMD EPYC).", "r²SCAN+rVV10 elastic constants in VASP, 6 runs (97 to 102 atoms): 613 to 1,175 s each on 16 vCPUs (AMD EPYC, Intel Xeon).", "HSE06 levels in VASP, 4 runs (97 to 102 atoms): 125 to 207 s each on 16 vCPUs (AMD EPYC, Intel Xeon).", "r²SCAN optical spectrum in VASP, 4 runs (97 to 102 atoms): 439 to 636 s each on 16 vCPUs (AMD EPYC, Intel Xeon)."]}